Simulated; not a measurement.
{"formula": "Na5NiO2(CO3)", "space_group": "Pmm2", "property": "altermagnetism and spin splitting", "method": {"name": "r²SCAN+U (U = 2.4 eV on Ni)", "program": "dft", "known_error": "Its classing of a given order agreed with a second analysis for all 137 antiferromagnets in our tests, so it is as sure as the calculated order and structure."}, "notes": ["The remaining notes are on the crystal's structure and ground state.", "In our tests on oxides, the gap in r²SCAN with a U missed measured ones by 0.5 eV on average, and was about as often too wide as too narrow.", "r²SCAN+U can choose the wrong magnetic order, or give one to a crystal that really has none."], "caution": "The crystal's structure or ground state is in some doubt; see the notes after the results.", "structure": {"cell": {"a": 4.409, "b": 8.365, "c": 4.799}, "sites": [["Na", "1a", 0, 0, 0], ["Na", "2g", 0, 0.2795, 0.4579], ["Na", "2h", 0.5, 0.2538, 0.9654], ["Ni", "1b", 0, 0.5, 0.9557], ["C", "1c", 0.5, 0, 0.5344], ["O", "1c", 0.5, 0, 0.8028], ["O", "2g", 0, 0.288, 0.9553], ["O", "2h", 0.5, 0.1348, 0.4029]], "relaxed_in": "r²SCAN+U (U = 2.4 eV on Ni)", "starting_structure": "a calculated one from the Materials Project"}, "values": {"is_altermagnet": false, "largest_spin_moment_within_a_sphere_μB": 0.9}, "ground_state": {"method": "r²SCAN+U", "program": "dft", "energy_above_hull_meV_per_atom": 53, "magnetic_order": "antiferromagnetic"}, "notes_on_the_results": {"notes": ["In the calculated order, spins are opposed in all of the Ni–Ni pairs at 4.41 Å and in all at 4.80 Å. The real crystal's pattern can be another.", "It isn't an altermagnet, since a translation takes one spin's atoms to the other's, which makes the two spins' bands the same at every k-point. None of the orders that were searched is one.", "The remaining notes are on the crystal's structure and ground state.", "The lowest calculated mixture of competing phases rests on the fitted energy of Ni, with which that metal's compounds are usually off by 0.1 eV for each of its atoms, and seldom by over 0.3. Alloys and other metal-rich compounds of Ni are left out in r²SCAN+U, and one of them might lower the mixture."]}}